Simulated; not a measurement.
{"formula": "MgP", "space_group": "P4_2/mnm", "property": "lattice thermal conductivity", "of": {"temperature_K": 600}, "method": {"name": "the phonons' Boltzmann equation with three-phonon, four-phonon and isotope scattering, and wave-like tunnelling between branches, on forces from r²SCAN", "program": "The DFT code, phono3py 4.13 and FourPhonon 1.3, with our own scripts for the force constants", "known_error": "In our test of r²SCAN near 300 K on 44 crystals that are bonded in three dimensions, it lay typically 13% above single crystals' measured values and 50% above polycrystals', and one in ten was off by a factor of 2."}, "notes": ["The conductivity is a mean over directions, for the perfect lattice as it is at 0 K, whether or not that survives to this temperature.", "The force constants were fitted to the forces in 90 randomly displaced supercells, with Born charges found by perturbation theory with r²SCAN.", "The strongest bonds set the cubic forces' share, which says little of a loosely held atom.", "The carriers' medians are weighted by the heat that each mode carries, and that of the free path needn't be the product of the other two. These medians follow whichever modes still carry the heat, so more scattering can raise them.", "Branches are counted from the lowest at each wavevector.", "The phonons' mesh has 1,521 wavevectors, and a listed mode's share of the heat is that of all its equivalent wavevectors together. The modes nearest Γ also stand for the longer waves that the mesh misses, so their shares, and those of the lowest frequencies, depend on the mesh.", "Tunnelling between branches is in the conductivity, and is left out of the shares of the heat and of the medians.", "Wavevectors q are in the reciprocal axes of the conventional cell."], "structure": {"cell": {"a": 5.305, "c": 6.412}, "sites": [["Mg", "4d", 0, 0.5, 0.25], ["P", "4f", 0.1488, 0.1488, 0]], "relaxed_in": "r²SCAN", "starting_structure": "a calculated one from the Alexandria database"}, "values": {"conductivity_W_per_m_K": 6.0, "conductivity_by_axis_W_per_m_K": {"a": 5.6, "b": 5.6, "c": 6.8}, "isotopically_pure_conductivity_W_per_m_K": 6.1, "conductivity_in_100_nm_grains_W_per_m_K": 4.1, "conductivity_by_axis_within_one_100_nm_grain_W_per_m_K": {"a": 3.9, "b": 3.9, "c": 4.5}, "frequency_below_which_heat_is_carried_in_100_nm_grains_cm-1": {"50%": 92, "90%": 236}, "percent_of_heat_by_the_lowest_three_branches_in_100_nm_grains": 68, "lattice_thermal_diffusivity_mm2_per_s": 3.4, "isochoric_heat_capacity_MJ_per_m3_K": 1.77, "heat_carriers": {"median_free_path_nm": 33, "median_speed_km_per_s": 3.5, "median_lifetime_ps": 8.6, "percent_of_heat_capacity_that_carries_half_the_heat": 1.3}, "frequency_below_which_heat_is_carried_cm-1": {"50%": 75, "90%": 193}, "percent_of_heat_by_frequency_cm-1": {"0 to 50": 29, "50 to 100": 39, "100 to 150": 15, "150 to 200": 8, "200 to 250": 4, "250 to 300": 3, "over 300": 2}, "percent_of_heat_by_branch": {"1": 23, "2": 25, "3": 29, "4": 3, "5": 1, "6": 2, "7 to 24": 17}, "modes_that_carry_the_most_heat": [{"branch": 3, "at": "q = (1/13, 0, 1/9)", "equivalent_wavevectors": 8, "frequency_cm-1": 54, "speed_km_per_s": 7.0, "lifetime_ps": 19, "percent_of_heat": 3.1}, {"branch": 2, "at": "q = (1/13, 0, 0)", "equivalent_wavevectors": 4, "frequency_cm-1": 20, "speed_km_per_s": 4.2, "lifetime_ps": 97, "percent_of_heat": 3.0}, {"branch": 3, "at": "q = (1/13, 0, 0)", "equivalent_wavevectors": 4, "frequency_cm-1": 31, "speed_km_per_s": 6.3, "lifetime_ps": 41, "percent_of_heat": 2.9}, {"branch": 1, "at": "q = (1/13, 0, 0)", "equivalent_wavevectors": 4, "frequency_cm-1": 19, "speed_km_per_s": 3.8, "lifetime_ps": 96, "percent_of_heat": 2.4}, {"branch": 3, "at": "q = (0, 0, 1/9)", "equivalent_wavevectors": 2, "frequency_cm-1": 41, "speed_km_per_s": 7.0, "lifetime_ps": 44, "percent_of_heat": 2.4}, {"branch": 3, "at": "q = (1/13, 1/13, 1/9)", "equivalent_wavevectors": 8, "frequency_cm-1": 64, "speed_km_per_s": 6.9, "lifetime_ps": 16, "percent_of_heat": 2.3}, {"branch": 1, "at": "q = (1/13, 0, 1/9)", "equivalent_wavevectors": 8, "frequency_cm-1": 27, "speed_km_per_s": 3.6, "lifetime_ps": 43, "percent_of_heat": 1.9}, {"branch": 3, "at": "q = (1/13, 1/13, 0)", "equivalent_wavevectors": 4, "frequency_cm-1": 47, "speed_km_per_s": 6.8, "lifetime_ps": 27, "percent_of_heat": 1.9}], "heat_capacity_weighted_anharmonic_linewidth_percent_of_frequency": 2.2, "cubic_forces_at_classical_thermal_displacements_percent_of_harmonic": 28, "four_phonon_percent_of_heat_carrying_phonons_scattering": 12, "tunnelling_percent_of_conductivity": 3}, "ground_state": {"method": "r²SCAN", "program": "dft", "energy_above_hull_meV_per_atom": 76, "magnetic_order": "none"}, "notes_on_the_results": {"notes": ["The conductivity would be 15% higher without four-phonon scattering, and 1% lower in the relaxation-time approximation.", "Our own correction for the longest sound waves, which phono3py's mesh samples poorly, gives 10% of the conductivity.", "The grains' walls are taken to scatter every phonon. The conductivity in grains includes 0.18 W/(m K) of tunnelling, which was calculated again with the walls' scattering added to the modes' widths. The values by axis within one grain include tunnelling.", "By the fitted force constants, the lowest optical mode at Γ is 137 cm⁻¹, with 57% of its kinetic energy on Mg and 43% on P; and the lowest mode of the waves that double the cell, at R, is 86 cm⁻¹, moving the atoms mostly perpendicular to c, with 74% of its kinetic energy on P and 26% on Mg. A mode can be low because its atoms are heavy, so these shares needn't show which atom is held most loosely.", "A separate calculation of its harmonic spectrum, by frozen waves, found no imaginary mode at its own wavevectors.", "The remaining notes are on the crystal's structure and ground state.", "At its size, the gap in r²SCAN is typically 20 to 40% too narrow, by our tests, and can be under half the real one."]}, "run_times": {"this_property": ["Drawing of randomly displaced supercells: 1 s on 4 vCPUs (AMD EPYC).", "r²SCAN single point, 40 runs: from 5 s (40 atoms, 9 k-points) to 17 s (40 atoms, 18 k-points) on 16 vCPUs, summing to 5.4 min.", "r²SCAN single point, 54 runs: from 8 s (24 atoms, 9 k-points) to 18 s (32 atoms, 12 k-points) on 4 vCPUs (AMD EPYC), summing to 12 min.", "r²SCAN DFPT permittivity and Born charges with their ground state (8 atoms, 5×5×5 k-mesh, further k-points of its own for the field's response): 31 s on 16 vCPUs (AMD EPYC).", "phono3py and FourPhonon, phonon Boltzmann transport with three-phonon scattering and randomly sampled four-phonon processes, after a fit of force constants to given forces (8 atoms, 1,521 three-phonon q-points): 4.2 min on 16 vCPUs (Intel Xeon).", "Together these used 3.5 vCPU-hours."]}}